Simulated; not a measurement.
{"formula": "BaSrAuGeSi2", "space_group": "Fmmm", "property": "relaxed structure and formation energy", "method": {"name": "r²SCAN", "program": "our DFT code", "known_error": "On alloys and other crystals with few anions or none in our tests, it missed measured formation enthalpies by 0.05 eV per atom and volumes by 1.5% on average. Its competing phases and elements may have used any of our builds. Put on one zero, their energies agreed within 0.13 meV per atom in nine of ten, but about one magnetic run in fifty ended in another state."}, "notes": ["A learned potential took the relaxation's first steps, and DFT finished it. No distortion of lower symmetry was looked for, except any that an order of spins or orbitals brings, so the crystal may be unstable against one.", "The values with spin–orbit coupling rest on a further run, with no atom moved. All the others leave it out. In our tests on six compounds, our DFT code and VASP differed by 0.01 eV per atom on average in the coupling's effect on the formation energy.", "The hull is built from a list of measured and predicted phases of these elements, in the same method. Most of those were relaxed by a learned potential and then loosely by DFT, which in a few left the potential's cell as it was.", "In our tests the cohesive energies of 22 transition metals missed by 0.4 eV per atom on average, and a compound carries its elements' errors in proportion.", "The states at the Fermi level are averaged over about 0.1 eV.", "Our list of phases has no other structure of this formula, so none was compared."], "values": {"formation_energy_eV_per_atom": -0.683, "energy_above_hull_meV_per_atom": 17, "cohesive_energy_eV_per_atom": 4.09, "band_gap_eV": 0.0, "states_at_fermi_level_per_eV_per_atom": 0.17, "unenhanced_sommerfeld_coefficient_mJ_per_K2_per_mol_of_atoms": 0.41, "density_g_per_cm3": 5.99, "volume_Å3_per_atom": 25.46, "magnetic_order": "none", "formation_energy_with_spin_orbit_eV_per_atom": -0.693, "band_gap_with_spin_orbit_eV": 0.0, "states_at_fermi_level_with_spin_orbit_per_eV_per_atom": 0.18, "dimensions_of_bonding": 3, "is_polar": false, "nearest_neighbours_Å": {"Si–Si": 2.35, "Au–Si": 2.44, "Ge–Si": 2.44, "Sr–Ge": 3.37, "Ba–Ge": 3.48}, "neighbours": {"Ba": "4 Ge at 3.48 Å, 4 Si at 3.50 Å, 4 Au at 3.50 Å, 2 Ba at 4.26 Å and 4 Sr at 4.28 Å", "Sr": "2 Ge at 3.37 Å, 8 Si (4 at 3.38 and 4 at 3.47 Å) and 2 Au at 3.38 Å", "Au": "2 Si at 2.44 Å (124° apart), 1 Ge at 2.69 Å, 2 Sr at 3.38 Å and 4 Ba at 3.50 Å", "Ge": "2 Si at 2.44 Å (120° apart), 1 Au at 2.69 Å, 2 Sr at 3.37 Å and 4 Ba at 3.48 Å", "Si": "1 Si at 2.35 Å, 1 Au at 2.44 Å, 1 Ge at 2.44 Å, 4 Sr (2 at 3.38 and 2 at 3.47 Å) and 2 Ba at 3.50 Å"}, "lowest_mixture_of_other_formulas": [{"formula": "Sr2AuSi3", "space_group": "Fmmm", "share_of_atoms": 0.5, "formation_energy_eV_per_atom": -0.692, "structure_is_from": "OQMD"}, {"formula": "Ba2AuGe3", "space_group": "Fmmm", "share_of_atoms": 0.333, "formation_energy_eV_per_atom": -0.731, "structure_is_from": "OQMD"}, {"formula": "Ba2AuSi3", "space_group": "Fddd", "share_of_atoms": 0.167, "formation_energy_eV_per_atom": -0.658, "structure_is_by_analogy": true}], "energy_above_that_mixture_meV_per_atom": 17}, "structure": {"cell": {"a": 8.526, "b": 9.651, "c": 14.85}, "sites": [["Ba", "8f", 0.25, 0.25, 0.25], ["Sr", "8h", 0, 0.2454, 0], ["Au", "8i", 0, 0, 0.3432], ["Ge", "8i", 0, 0, 0.1619], ["Si", "16n", 0.2476, 0, 0.079]], "relaxed_in": "r²SCAN", "before_relaxation": {"source": "a calculated one from the Open Quantum Materials Database", "space_group": "Fmmm", "cell": {"a": 8.598, "b": 9.653, "c": 14.96}, "sites": [["Ba", "8f", 0.25, 0.25, 0.25], ["Sr", "8h", 0, 0.2453, 0], ["Au", "8i", 0, 0, 0.3422], ["Ge", "8i", 0, 0, 0.161], ["Si", "16n", 0.2482, 0, 0.0787]]}}, "notes_on_the_results": {"notes": ["The formation energy is relative to bcc Ba, fcc Sr (ferromagnetic in r²SCAN, unlike the real metal; the moments lower that metal by about 8 meV per Sr atom), fcc Au, diamond Ge and diamond Si.", "No moments survive from a start with parallel spins.", "It has no gap, as the valence and conduction bands overlap, by at least 0.68 eV.", "With spin–orbit coupling it has no gap, as the valence and conduction bands overlap by at least 0.61 eV. Without it there is none, as they overlap by at least 0.68 eV. The two overlaps come from different k-points, so a change in them needn't all be the coupling's."]}, "run_times": {"relaxation_and_ground_state": ["The learned potential PET-MAD, first guess at the structure, which DFT may not use (12 atoms): 7 s on 4 vCPUs (AMD EPYC).", "Our DFT code, r²SCAN single point, 3 runs (12 atoms): from 17 s (128 k-points, light settings) to 34 s (128 k-points, spin-polarised, light settings) on 4 vCPUs (Intel Xeon), summing to 81 s.", "Our DFT code, r²SCAN single point (12 atoms, 288 k-points): 12 s on 16 vCPUs (Intel Xeon).", "Our DFT code, r²SCAN relaxation (12 atoms, 147 k-points, 5 steps): 19 s on 16 vCPUs (Intel Xeon).", "Our DFT code, r²SCAN single point with band energies, 2 runs (12 atoms, 144 k-points): 26 s (bands at 137 k-points) and 34 s (bands at 417 k-points) on 16 vCPUs (Intel Xeon).", "Our DFT code, r²SCAN single point with band energies, 2 runs (12 atoms, 144 k-points): 33 s (bands at 12 k-points) and 38 s (bands at 17 k-points) on 4 vCPUs (Intel Xeon).", "Our DFT code, r²SCAN single point with density of states (12 atoms, 75 k-points, 600-point k-mesh for the density of states): 15 s on 16 vCPUs (Intel Xeon).", "Our DFT code, r²SCAN+SOC single point with density of states (12 atoms, 75 k-points, 600-point k-mesh for the density of states): 35 s on 16 vCPUs (Intel Xeon).", "Our DFT code, r²SCAN+SOC single point with band energies (12 atoms, 75 k-points, bands at 11 k-points): 25 s on 16 vCPUs (Intel Xeon).", "Together these used 55 vCPU-minutes."]}}